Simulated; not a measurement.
{"formula": "Tb2GeTaN5", "space_group": "Cmc2_1", "property": "relaxed structure and formation energy", "method": {"name": "r²SCAN", "program": "our DFT code", "known_error": "On compounds of trivalent lanthanides with 4f in the core in our tests, it missed measured volumes by 1.5% and five formation enthalpies by 0.1 eV per atom on average. Its competing phases and elements may have used any of our builds. Put on one zero, their energies agreed within 0.13 meV per atom in nine of ten, but about one magnetic run in fifty ended in another state."}, "notes": ["A learned potential took the relaxation's first steps, and DFT finished it. No distortion of lower symmetry was looked for, except any that an order of spins or orbitals brings, so the crystal may be unstable against one.", "The values with spin–orbit coupling rest on a further run, with no atom moved. All the others leave it out. In our tests on six compounds, our DFT code and VASP differed by 0.01 eV per atom on average in the coupling's effect on the formation energy.", "The hull is built from a list of measured and predicted phases of these elements, in the same method. Most of those were relaxed by a learned potential and then loosely by DFT, which in a few left the potential's cell as it was.", "A label such as Tb1 counts that element's sites, in the structure's order.", "Our list of phases has no other structure of this formula, so none was compared.", "Tb is calculated as trivalent, with its 4f electrons held in the core, so their moment and levels are left out. Its PAW file is pslibrary's, regenerated with an added f projector that was set by agreement with VASP.", "Holding 4f in the core leaves false steps in formation energy from one lanthanide to the next. The energy above the hull mostly cancels these steps. A frozen 4f shell overstates the lanthanides' contraction. In our r²SCAN tests against measured cells, insulators' volumes were typically 2% too large with Pr or Nd and 1 to 2% too small with Dy to Tm, against 0.5% too large with Y, La or Lu.", "Its values with spin–orbit coupling are our DFT code's without it, plus the changes that VASP finds in r²SCAN, since our DFT code can't add it with our PAW files that hold 4f electrons in the core."], "caution": "Some of these results are doubtful; see the notes after them.", "values": {"formation_energy_eV_per_atom": -1.325, "energy_above_hull_meV_per_atom": 0, "band_gap_eV": 0.57, "gap_is_direct": false, "least_direct_gap_eV": 0.87, "density_g_per_cm3": 9.75, "volume_Å3_per_atom": 12.14, "magnetic_order_without_4f_moments": "none", "formation_energy_with_spin_orbit_eV_per_atom": -1.313, "band_gap_with_spin_orbit_eV": 0.56, "least_direct_gap_with_spin_orbit_eV": 0.85, "dimensions_of_bonding": 3, "is_polar": true, "nearest_neighbours_Å": {"Ge–N": 1.85, "Ta–N": 1.98, "Tb–N": 2.38}, "neighbours": {"Tb1": "8 N at 2.39 to 2.91 Å, 3 Tb (2 at 3.16 and 1 at 3.45 Å), 3 Ta (1 at 3.31 and 2 at 3.40 Å) and 4 Ge (2 at 3.35 and 2 at 3.43 Å) [1 more N at 3.48 Å]", "Tb2": "8 N at 2.38 to 2.79 Å, 3 Ta (1 at 3.08 and 2 at 3.40 Å), 2 Ge at 3.13 Å and 3 Tb (2 at 3.16 and 1 at 3.45 Å)", "Ge": "4 N (1 at 1.85, 2 at 1.87 and 1 at 1.92 Å) and 2 Tb at 3.13 Å [GeN₄ tetrahedron, angles 97 to 116°]", "Ta": "6 N (1 at 1.98, 4 at 2.11 and 1 at 2.31 Å), 6 Tb (1 at 3.08, 1 at 3.31 and 4 at 3.40 Å), 2 Ta at 3.16 Å and 2 Ge at 3.36 Å [TaN₆ octahedron, uneven bonds, angles 80 to 99°]", "N1": "2 Ge at 1.87 Å (116° apart), 1 Ta at 2.31 Å and 2 Tb at 2.59 and 2.91 Å", "N2 and N3": "2 Ta at 2.11 Å (97° apart) and 3 Tb at 2.40 to 2.54 Å", "N4": "1 Ge at 1.92 Å, 1 Ta at 1.98 Å (Ge–N–Ta 168°) and 4 Tb (2 at 2.60 and 2 at 2.79 Å)", "N5": "1 Ge at 1.85 Å and 4 Tb (2 at 2.38 and 2 at 2.39 Å)"}, "shortest_distances_of_other_pairs_Å": {"Ge–Ge": 3.16}, "lowest_mixture_of_other_formulas": [{"formula": "TbTa2N4", "space_group": "Cmcm", "share_of_atoms": 0.389, "formation_energy_eV_per_atom": -1.574, "structure_is_from": "OQMD"}, {"formula": "TbN", "space_group": "Fm-3m", "share_of_atoms": 0.333, "formation_energy_eV_per_atom": -1.939, "structure_is_from": "the Materials Project"}, {"formula": "Ge3N4", "space_group": "P6_3/m", "share_of_atoms": 0.259, "formation_energy_eV_per_atom": -0.164, "structure_is_from": "the Materials Project"}, {"formula": "N2", "space_group": "Pa-3", "share_of_atoms": 0.018, "formation_energy_eV_per_atom": -0.016, "structure_is_from": "the Materials Project"}], "energy_above_that_mixture_meV_per_atom": -24}, "structure": {"cell": {"a": 3.165, "b": 13.633, "c": 10.131}, "sites": [["Tb", "4a", 0, 0.1171, 0], ["Tb", "4a", 0, 0.1302, 0.4295], ["Ge", "4a", 0, 0.4922, 0.2379], ["Ta", "4a", 0, 0.224, 0.7065], ["N", "4a", 0, 0.0574, 0.6656], ["N", "4a", 0, 0.2858, 0.0695], ["N", "4a", 0, 0.2972, 0.3413], ["N", "4a", 0, 0.3695, 0.7031], ["N", "4a", 0, 0.4999, 0.4199]], "relaxed_in": "r²SCAN", "before_relaxation": {"source": "a calculated one from the Alexandria database", "space_group": "Cmc2_1", "cell": {"a": 3.186, "b": 13.718, "c": 10.184}, "sites": [["Tb", "4a", 0, 0.1175, 0], ["Tb", "4a", 0, 0.1303, 0.43], ["Ge", "4a", 0, 0.4914, 0.2382], ["Ta", "4a", 0, 0.2244, 0.7068], ["N", "4a", 0, 0.0581, 0.6644], ["N", "4a", 0, 0.286, 0.0695], ["N", "4a", 0, 0.2975, 0.3421], ["N", "4a", 0, 0.3697, 0.7032], ["N", "4a", 0, 0.4999, 0.4207]]}}, "notes_on_the_results": {"notes": ["With a gap as narrow as this crystal's, r²SCAN can put the wrong valley lowest, as it does in Ge.", "Through its 8 N, Tb1 shares faces with 3 Tb, edges with 3 Tb, 2 Ge and 3 Ta, and corners with 4 Tb, 2 Ge and 3 Ta. Through its 8 N, Tb2 shares faces with 3 Tb and 1 Ta, edges with 3 Tb, 2 Ge and 2 Ta, and corners with 4 Tb, 2 Ge and 2 Ta. Through its 4 N, Ge shares edges with 4 Tb, and corners with 4 Tb, 2 Ge (Ge–N–Ge 116°) and 3 Ta. Through its 6 N, Ta shares a face with 1 Tb, edges with 5 Tb and 2 Ta, and corners with 5 Tb and 3 Ge.", "The formation energy is relative to hcp Tb (taken without spin, though weak 5d moments would lower that metal by about 20 meV per atom in r²SCAN with 4f frozen), diamond Ge, bcc Ta and N₂ molecules.", "No moments survive from a start with parallel spins.", "The band gap is indirect, from Γ to the zone-boundary point k = (0, 1, 0). The least direct gap lies at a point near k = (0, 0.61, 0). Here k is in the reciprocal axes of the conventional cell.", "In VASP's r²SCAN, the gap with spin–orbit coupling is 0.57 eV, against 0.58 eV without it.", "At its size, the gap in r²SCAN is typically 20 to 40% too narrow, by our tests, and can be under half the real one."]}, "run_times": {"relaxation_and_ground_state": ["The learned potential PET-OMat, first guess at the structure, which DFT may not use (18 atoms): 8 s on 4 vCPUs (Intel Xeon).", "Our DFT code, r²SCAN single point, 3 runs (18 atoms): from 61 s (192 k-points) to 69 s (180 k-points) on 4 vCPUs (Intel Xeon), summing to 3.2 min.", "Our DFT code, r²SCAN relaxation (18 atoms, 120 k-points, 7 steps): 12 s on 16 vCPUs (Intel Xeon).", "Our DFT code, r²SCAN single point with band energies (18 atoms, 120 k-points, bands at 134 k-points): 10 s on 16 vCPUs (AMD EPYC).", "Our DFT code, r²SCAN single point with band energies, 2 runs (18 atoms, 120 k-points): 36 s (bands at 7 k-points) and 45 s (bands at 16 k-points) on 4 vCPUs (Intel Xeon)."]}}